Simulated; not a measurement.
{"material": "amorphous La₂O₃", "defect": "Zn in place of La", "method": "These results are calculated by density functional theory, in the hybrid HSE06 unless a key names another functional. The film is modelled by 6 periodic cells, with no surface, which were chosen from 9 for a low energy and a wide gap. First the learned potential PET-MAD-S 1.6 quenched them from the melt at about 400 K/ps, with springs to keep hot anions from pairing. r²SCAN then aged each by keeping whichever of over 100 local disturbances lowered it, and r²SCAN+rVV10 relaxed it to zero stress. Plain r²SCAN then relaxed its atoms once more. Each site is a random La atom of a cell. The film only relaxes about the defect, and isn't melted or annealed with it, so an impurity that was there during growth may be bonded otherwise. Our plane-wave PAW DFT code relaxed each charge at fixed volume and spin, first in r²SCAN (500 eV) from distorted starts and from the neighbouring charges' structures, and then in HSE06 (450 eV) from the best of those, at Γ. Spin–orbit coupling and zero-point motion are left out. Charged cells have Kumagai and Oba's correction, and vertical levels that of Gake et al., both in our own code, with the film's dielectric constants from perturbation theory in r²SCAN, at Γ in one to three of its cells.", "known_error": "In our tests, mostly on vacancies, H and main-group guests in oxides and nitrides, a site's thermodynamic level in HSE06 moved by 0.05 eV in VASP at the same structures (root mean square), by 0.2 in a cell four times as large, and by 0.2 with 60% more starts, which moved a mean of six sites by 0.1. Most hardly moved, and a few by 1 eV or more. Those starts moved HSE06's vertical levels by 0.4 eV, and formation energies in both HSE06 and r²SCAN by 0.2, apart from two sites in Si₃N₄. Where we compared them, HSE06's gaps of such cells lay from about 1.5 eV under measured ones (SiO₂ and AlN) to about 1 over (Nb₂O₅), so whether a level near an edge is in a real film's gap isn't settled.", "check_against_measurements": "In HSE06, eleven vertical levels in amorphous oxides were 0.9 eV from measured absorption, photoemission and detrapping energies (root mean square), which misses our bar of 0.6, though an absorption also has the attraction that these leave out. The error in a change was 1.2 eV, against 2.1 for predicting none. HSE06's thermodynamic levels in two silicate glasses failed against redox potentials in melts: under 80% of pairs were in order, and changes were worse than predicting none. A melt compensates each charge and these cells don't, and the errors follow the defect's charge, by about 1 eV for each unit.", "definitions": "A level is the Fermi level at which two relaxed charges are equal in energy, whatever barrier lies between them. A vertical level keeps the atoms of its first charge, and has no attraction between electron and hole. Each method's edges are its own highest filled and lowest empty levels of the same cell with nothing added. They can be tail states, and they and the film's own traps can lie on the miscoordinated atoms that a fast quench leaves. U is the level at which a charge gains an electron less that at which it loses one. It is given only at sites where every carrier is on or beside the defect, and the spin on the Zn changes in both steps with no bond between anions made or broken, so its mean needn't be the difference of the mean levels. A carrier counts as spread if under about half of it lies in a sphere of 15 atoms' volume. So small a cell can't hold a shallow, hydrogen-like state. A state with no unpaired electron is spin-restricted. Each method has its own state of each charge, which is the lowest that it found, except that one with a spread carrier has to be 0.7 eV lower to count, and one with a carrier trapped elsewhere 0.5 eV. Charges that weren't tried can be lower, as the film itself can trap further carriers. A bond is any contact within 0.45 Å of the covalent radii's sum that no third atom bridges at over 80°. Formation energies have the Fermi level at the method's own valence edge, and exchange atoms with hcp Zn and double hcp La. They leave out what the glass itself gained, where undoing the defect shows a gain. If the Zn held all the change, its formal valence would be the charge plus 3. An atom's spin or share is that in its Voronoi cell.", "charges_tried": ["0", "−1"], "site": "3 of 6", "place_angstrom": [1.81, 8.53, 3.94], "bonds_of_the_La_that_was_there_in_r2scan": "O at 2.31, O at 2.37, O at 2.38, O at 2.39, O at 2.57, O at 2.78 Å", "the_host_cells_atoms_by_number_of_bonds_in_r2scan": {"La": {"5": 4, "6": 26, "7": 11, "8": 1}, "O": {"3": 3, "4": 49, "5": 10, "6": 1}}, "structure_before_relaxing_made_from_the_r2scan_host": {"lattice_angstrom": [[12.016, 0.162, -0.108], [0.164, 12.496, -0.089], [-0.107, -0.09, 12.37]], "positions_angstrom": {"La1": [8.09, 1.04, 2.44], "La2": [10.42, 8.41, 5.29], "La3": [-0.1, 2.39, 2.33], "La4": [3.98, 11.62, 10.92], "La5": [6.99, 3.82, 8.95], "La6": [6.84, 1.63, 11.67], "La7": [10.46, 0.33, 5.22], "La8": [6.87, 6.96, 11.58], "La9": [8.24, 8.17, 2.29], "La10": [6.95, 2.65, 5.37], "La11": [9.88, 7.03, 9.17], "La12": [1.73, 8.96, 7.64], "La13": [0.61, 5.46, 6.5], "La14": [4.09, 5.59, 7.23], "La15": [5.44, 10.59, 2.0], "La16": [4.31, 4.54, 11.42], "La17": [10.5, 10.83, 1.85], "La18": [5.06, 8.24, 4.88], "La19": [2.74, 5.06, 3.24], "La20": [1.53, 2.1, 5.25], "La21": [10.28, 0.56, 11.14], "La22": [1.36, 2.12, 11.33], "La23": [0.82, 9.83, 11.17], "La24": [10.09, 4.97, 3.71], "La25": [10.39, 3.1, 8.25], "La26": [7.29, 0.26, 8.06], "La27": [10.23, 10.38, 8.37], "La28": [7.69, 10.49, 11.68], "La29": [0.91, -0.04, 8.38], "La30": [6.61, 9.13, 8.41], "La31": [4.17, 1.62, 1.96], "La32": [3.94, 2.12, 8.11], "La33": [3.46, 7.8, 0.71], "La34": [1.84, 11.6, 1.88], "La35": [6.62, 4.45, 1.97], "La36": [7.77, 6.21, 6.21], "La37": [7.89, 10.69, 4.97], "La38": [4.38, 11.75, 5.57], "La39": [9.56, 4.2, 12.11], "La40": [11.58, 7.22, 1.03], "La41": [1.01, 6.06, 10.17], "O42": [9.82, 9.05, 0.65], "O43": [1.26, 7.61, 11.94], "O44": [11.86, 8.51, 9.18], "O45": [8.92, 2.59, 10.29], "O46": [5.72, 7.41, 7.06], "O47": [6.34, 10.86, 6.94], "O48": [0.58, 9.56, 2.28], "O49": [10.22, 6.06, 5.81], "O50": [6.15, 2.35, 3.12], "O51": [3.91, 8.79, 2.81], "O52": [0.32, 0.38, 3.64], "O53": [2.62, 3.73, 6.58], "O54": [11.26, 2.4, 12.38], "O55": [11.62, 11.53, 9.78], "O56": [3.37, 6.47, 4.98], "O57": [8.02, 0.51, 4.67], "O58": [4.53, 4.22, 9.1], "O59": [2.13, 6.62, 8.14], "O60": [2.72, 0.95, 9.76], "O61": [5.93, 1.59, 9.54], "O62": [8.09, 8.43, 10.17], "O63": [5.25, 2.86, 0.33], "O64": [6.81, 4.64, 11.18], "O65": [5.87, 10.48, 10.16], "O66": [5.72, 10.38, 4.26], "O67": [11.59, 5.16, 8.44], "O68": [8.32, 2.35, 7.31], "O69": [7.88, 10.73, 2.4], "O70": [11.08, 4.86, 1.6], "O71": [0.34, 4.13, 4.52], "O72": [11.8, 1.82, 9.55], "O73": [8.12, 6.11, 1.14], "O74": [1.67, 6.81, 2.33], "O75": [3.26, 9.58, 5.79], "O76": [7.74, 4.77, 4.2], "O77": [6.17, 4.46, 6.73], "O78": [0.59, 7.74, 5.82], "O79": [8.89, 12.37, 12.69], "O80": [10.71, 6.13, 11.22], "O81": [5.46, 1.21, 6.56], "O82": [3.86, 12.18, 3.16], "O83": [8.54, 5.4, 8.36], "O84": [1.99, 4.29, 11.29], "O85": [2.57, 0.61, 6.73], "O86": [9.27, 11.73, 6.82], "O87": [14.35, 10.63, 9.37], "O88": [2.57, 0.74, 0.43], "O89": [5.75, -0.14, 0.42], "O90": [3.02, 10.16, 12.54], "O91": [4.43, 5.47, 1.65], "O92": [7.6, 8.12, 4.58], "O93": [12.02, 11.83, 0.25], "O94": [8.65, 11.66, 9.81], "O95": [4.6, 6.82, 11.29], "O96": [10.21, 10.54, 4.2], "O97": [9.96, 2.22, 3.42], "O98": [6.44, 8.77, 0.72], "O99": [10.35, 7.37, 3.17], "O100": [0.09, 10.6, 7.09], "O101": [2.34, 2.74, 2.95], "O102": [8.15, 2.97, 0.99], "O103": [11.69, 1.76, 6.62], "O104": [8.92, 8.48, 7.31], "Zn105": [1.81, 8.53, 3.94]}}, "gap_in_hse06_ev": 4.67, "gap_in_r2scan_ev": 3.67, "levels": [{"charges": "0/−1", "above_valence_edge_in_hse06_ev": 0.52, "below_conduction_edge_in_hse06_ev": 4.14, "above_valence_edge_in_r2scan_ev": -0.03, "notes_on_hse06": ["Here the spin changes on the atoms beside the Zn, and hardly on the Zn itself."]}], "vertical_levels": [{"from_charge": "0", "to_charge": "−1", "above_valence_edge_in_hse06_ev": 2.3, "below_conduction_edge_in_hse06_ev": 2.36}], "states_in_hse06": [{"charge": "0", "unpaired_electrons": 1, "carriers": "on or beside the defect", "lowest_of_the_charges_tried_at_fermi_levels": "below 0.52 eV", "formation_energy_in_r2scan_ev": 6.39, "bonds_of_the_added_Zn": "O at 1.93, O at 1.99, O at 1.99, O at 2.02 Å", "atoms_with_most_spin": [{"atom": "O56", "spin": 0.5, "from_the_added_atom_angstrom": 3.1, "bonds": "La at 2.41, La at 2.49, La at 2.57, La at 2.78 Å"}, {"atom": "O78", "spin": 0.48, "from_the_added_atom_angstrom": 2.0, "bonds": "Zn at 2.02, La at 2.49, La at 2.66, La at 2.70 Å"}], "other_minima": [{"uncorrected_energy_over_this_in_hse06_ev": -0.33, "unpaired_electrons": 1, "carriers": "some trapped elsewhere in the film"}, {"uncorrected_energy_over_this_in_hse06_ev": 0.16, "unpaired_electrons": 1, "carriers": "some trapped elsewhere in the film"}], "unpaired_electrons_tried_in_either_method": [1], "starts": {"HSE06": 3, "r²SCAN": 13}, "largest_force_ev_per_angstrom": 0.044, "relaxed_positions_of_atoms_that_moved_over_0.15_angstrom": {"La2": [11.11, 8.74, 4.99], "La4": [3.85, 11.63, 11.07], "La5": [7.13, 3.89, 8.89], "La9": [8.1, 8.12, 2.28], "La12": [1.91, 8.99, 7.66], "La13": [0.84, 5.51, 6.43], "La14": [4.23, 5.54, 7.28], "La17": [10.4, 10.75, 1.77], "La18": [4.76, 8.31, 4.92], "La24": [10.24, 5.19, 3.77], "La26": [7.47, 0.39, 8.06], "La27": [10.16, 10.28, 8.23], "La30": [5.98, 9.32, 8.35], "La34": [1.83, 11.46, 2.04], "La36": [7.8, 6.43, 6.07], "La37": [7.99, 10.56, 5.06], "La38": [4.6, 11.86, 5.69], "O42": [9.7, 9.04, 0.47], "O47": [6.59, 11.0, 7.03], "O48": [0.45, 9.54, 2.62], "O49": [10.75, 6.42, 5.66], "O51": [3.64, 8.9, 2.86], "O52": [0.45, 0.49, 3.67], "O56": [3.17, 6.3, 5.15], "O62": [7.95, 8.44, 9.82], "O64": [6.89, 4.77, 11.04], "O65": [5.72, 10.56, 10.27], "O67": [11.73, 5.14, 8.36], "O68": [8.48, 2.43, 7.24], "O74": [1.6, 6.79, 2.14], "O75": [3.98, 9.72, 6.71], "O76": [7.95, 4.78, 4.21], "O77": [6.29, 4.55, 6.67], "O78": [1.46, 7.82, 5.27], "O83": [8.71, 5.42, 8.16], "O86": [9.47, 11.89, 6.87], "O89": [5.69, -0.09, 0.57], "O90": [2.88, 10.11, 12.58], "O92": [7.0, 7.83, 4.32], "O93": [11.99, 11.65, 0.26], "O96": [10.2, 10.75, 4.15], "O97": [9.93, 2.01, 3.33], "O99": [10.26, 7.51, 3.05], "O100": [0.14, 10.23, 6.93], "O104": [9.2, 8.82, 6.48], "Zn105": [1.79, 8.36, 3.34]}}, {"charge": "−1", "unpaired_electrons": 0, "lowest_of_the_charges_tried_at_fermi_levels": "above 0.52 eV", "formation_energy_in_r2scan_ev": 6.35, "correction_included_in_hse06_ev": 0.25, "bonds_of_the_added_Zn": "O at 1.97, O at 2.00, O at 2.02, O at 2.02 Å", "unpaired_electrons_tried_in_either_method": [0], "starts": {"HSE06": 2, "r²SCAN": 9}, "largest_force_ev_per_angstrom": 0.033, "relaxed_positions_of_atoms_that_moved_over_0.15_angstrom": {"La2": [10.98, 8.62, 4.98], "La4": [3.84, 11.63, 11.08], "La13": [0.74, 5.52, 6.42], "La14": [4.24, 5.52, 7.19], "La17": [10.41, 10.73, 1.78], "La18": [4.84, 8.25, 4.91], "La26": [7.44, 0.37, 8.07], "La27": [10.19, 10.31, 8.24], "La30": [5.93, 9.3, 8.36], "La34": [1.82, 11.4, 2.07], "La36": [7.86, 6.41, 6.11], "La37": [7.98, 10.53, 5.07], "La38": [4.56, 11.82, 5.68], "O42": [9.69, 9.02, 0.5], "O47": [6.55, 10.98, 7.04], "O48": [0.43, 9.48, 2.58], "O49": [10.56, 6.28, 5.66], "O51": [3.58, 8.91, 2.93], "O56": [3.83, 6.09, 4.94], "O62": [7.89, 8.44, 9.91], "O64": [6.83, 4.76, 11.07], "O65": [5.73, 10.56, 10.28], "O67": [11.72, 5.16, 8.35], "O68": [8.46, 2.41, 7.26], "O75": [3.95, 9.67, 6.68], "O76": [7.89, 4.76, 4.19], "O77": [6.34, 4.51, 6.72], "O78": [1.19, 7.84, 5.37], "O83": [8.7, 5.42, 8.24], "O86": [9.4, 11.86, 6.84], "O89": [5.68, -0.1, 0.56], "O90": [2.88, 10.11, 12.59], "O92": [7.18, 7.96, 4.39], "O93": [12.0, 11.63, 0.29], "O96": [10.19, 10.71, 4.16], "O98": [6.27, 8.73, 0.76], "O99": [10.26, 7.42, 3.04], "O100": [0.16, 10.45, 7.04], "O104": [9.22, 8.72, 6.67], "Zn105": [1.74, 8.32, 3.49]}}]}